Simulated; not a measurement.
{"formula": "InTe", "space_group": "C2/m", "property": "spin–orbit splittings at the band edges", "method": {"name": "r²SCAN with spin–orbit coupling", "program": "dft", "known_error": "In our tests on 11 semiconductors with no atom heavier than tellurium, r²SCAN's split-off energies were typically 5% under the measured ones (in Carrier and Wei, arXiv:cond-mat/0403409), while its gaps are usually too narrow, and its spin splittings have had only one test against measurement (Sakano et al., arXiv:1205.3005)."}, "notes": ["The bands, and so the gap, were made self-consistent with spin–orbit coupling, with no atom moved.", "The crystal has an inversion, which with time reversal keeps every level twofold, so no band's spins are split.", "Coordinates of k are in the reciprocal axes of the conventional cell.", "The remaining notes are on the crystal's structure and ground state.", "Without spin–orbit coupling, a narrow gap in r²SCAN+rVV10 of a compound of Sb, Te, Hg or Tl can be too wide as well as too narrow."], "caution": "The crystal's structure or ground state is in some doubt; see the notes after the results.", "values": {"r²SCAN_gap_without_the_coupling_eV": 1.1, "r²SCAN_gap_with_the_coupling_eV": 1.03, "valence_top_at": "zone-boundary point k = (1, 0, −0.5)", "conduction_bottom_at": "zone-boundary point k = (1, 0, −0.5)", "valence_spin_splitting_meV": 0, "valence_spin_splitting_coefficient_α_eV_Å": 0, "conduction_spin_splitting_meV": 0, "conduction_spin_splitting_coefficient_α_eV_Å": 0}, "measured": ["Measured on InTe (tetragonal TlSe-type, I4/mcm): band gap 0.4 eV (77 K, scanning tunnelling spectroscopy).", "Measured on InTe (I4/mcm): band gap 0.22 eV (polycrystal, optical absorption)."], "structure": {"cell": {"a": 18.345, "b": 4.315, "c": 10.98, "beta": 101.54}, "sites": [["In", "4i", 0.0669, 0, 0.0871], ["In", "4i", 0.2505, 0, 0.7025], ["In", "4i", 0.3643, 0, 0.5705], ["Te", "4i", 0.0386, 0, 0.3359], ["Te", "4i", 0.3368, 0, 0.949], ["Te", "4i", 0.3519, 0, 0.3095]], "relaxed_in": "r²SCAN+rVV10", "starting_structure": "a calculated one from the Alexandria database"}, "ground_state": {"method": "r²SCAN+rVV10", "program": "dft", "energy_above_hull_meV_per_atom": 6, "magnetic_order": "none"}, "notes_on_the_results": {"notes": ["Without the coupling, neither edge is a threefold level that lies clear of the other bands, so no split-off energy is given.", "The remaining notes are on the crystal's structure and ground state.", "The crystal lies 6 meV per atom above another structure of this formula, one built by analogy with a form of InSe, in space group R3m."]}, "run_times": {"this_property": ["r²SCAN single point, 2 runs (12 atoms): 13 s (24 k-points) and 28 s (108 k-points) on 4 vCPUs (AMD EPYC).", "r²SCAN single point with band energies (12 atoms, 24 k-points, bands at 61 k-points): 11 s on 16 vCPUs (AMD EPYC).", "r²SCAN single point with band energies (12 atoms, 24 k-points, bands at 18 k-points): 16 s on 4 vCPUs (AMD EPYC).", "r²SCAN+SOC single point with band energies (12 atoms, 24 k-points, with a search for the band edges over many further k-points): 26 s on 16 vCPUs (AMD EPYC).", "Together these used 14 vCPU-minutes."]}}